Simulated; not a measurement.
{"formula": "NaSrScF6", "space_group": "P-31c", "property": "electric field gradients and quadrupole couplings", "method": {"name": "r²SCAN", "program": "dft", "known_error": "In our tests on 74 crystals, 83 quadrupole couplings of various elements lay typically 10% from the measured ones, and within 25% four times in five, though small ones can be far off."}, "notes": ["The gradients are for atoms at rest. Vzz is the tensor's principal value of largest size. A coupling is the size of eQVzz/h, for the isotope's tabulated quadrupole moment Q (Stone, IAEA, INDC(NDS)-0833, 2021).", "The remaining notes are on the crystal's structure and ground state.", "The gap of a halide in r²SCAN is typically 25 to 35% too narrow, by our tests."], "structure": {"cell": {"a": 5.619, "c": 10.177}, "sites": [["Na", "2c", "1/3", "2/3", 0.25], ["Sr", "2b", 0, 0, 0], ["Sc", "2d", "2/3", "1/3", 0.25], ["F", "12i", 0.0335, 0.3693, 0.6394]], "relaxed_in": "r²SCAN", "starting_structure": "a calculated one from the Alexandria database"}, "values": {"sites": {"Na": {"Vzz_1e21_V_per_m2": 0.47, "asymmetry": 0.0, "Vzz_axis": "along c", "isotope": "23Na", "quadrupole_coupling_size_MHz": 1.18, "highest_NQR_line_MHz": 0.591}, "Sr": {"Vzz_1e21_V_per_m2": -0.089, "asymmetry": 0.0, "isotope": "87Sr", "quadrupole_coupling_size_MHz": 0.66, "highest_NQR_line_MHz": 0.11}, "Sc": {"Vzz_1e21_V_per_m2": 0.91, "asymmetry": 0.0, "isotope": "45Sc", "quadrupole_coupling_size_MHz": 4.85, "highest_NQR_line_MHz": 1.04}, "F": {"Vzz_1e21_V_per_m2": 2.61, "asymmetry": 0.62}}}, "ground_state": {"method": "r²SCAN", "program": "dft", "energy_above_hull_meV_per_atom": 33, "magnetic_order": "none"}, "run_times": {"this_property": ["r²SCAN single point with electric field gradients (18 atoms, 196 k-points): 19 s on 4 vCPUs (Intel Xeon)."]}}